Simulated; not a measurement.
{"formula": "Y3In2Al", "space_group": "P4/mmm", "property": "relaxed structure and formation energy", "method": {"name": "r²SCAN", "program": "dft", "known_error": "On alloys and other crystals with few anions or none in our tests, it missed measured formation enthalpies by 0.05 eV per atom and volumes by 1.5% on average. Its competing phases and elements may have used any of our builds. Put on one zero, their energies agreed within 0.13 meV per atom in nine of ten, but about one magnetic run in fifty ended in another state."}, "notes": ["DFT took every step of the relaxation. No distortion of lower symmetry was looked for, except any that an order of spins or orbitals brings, so the crystal may be unstable against one.", "The hull is built from a list of measured and predicted phases of these elements, in the same method. Most of those were relaxed by a learned potential and then loosely by DFT, which in a few left the potential's cell as it was.", "In our tests the cohesive energies of 22 transition metals missed by 0.4 eV per atom on average, and a compound carries its elements' errors in proportion.", "The states at the Fermi level are averaged over about 0.1 eV.", "A label such as Y1 counts that element's sites, in the structure's order.", "The formation energy is relative to hcp Y (ferromagnetic in r²SCAN, unlike the real metal; the moments lower that metal by about 40 meV per Y atom), tetragonal In and fcc Al.", "Our list of phases has no other structure of this formula, so none was compared."], "caution": "Some of these results are doubtful; see the notes after them.", "structure": {"cell": {"a": 3.689, "c": 11.202}, "sites": [["Y", "1a", 0, 0, 0], ["Y", "2g", 0, 0, 0.3422], ["In", "2h", 0.5, 0.5, 0.1712], ["Al", "1d", 0.5, 0.5, 0.5]], "relaxed_in": "r²SCAN", "before_relaxation": {"source": "a calculated one from the Alexandria database", "space_group": "P4/mmm", "cell": {"a": 3.674, "c": 11.396}, "sites": [["Y", "1a", 0, 0, 0], ["Y", "2g", 0, 0, 0.3436], ["In", "2h", 0.5, 0.5, 0.1716], ["Al", "1d", 0.5, 0.5, 0.5]]}}, "values": {"formation_energy_eV_per_atom": -0.543, "energy_above_hull_meV_per_atom": 56, "cohesive_energy_eV_per_atom": 4.0, "band_gap_eV": 0.0, "states_at_fermi_level_per_eV_per_atom": 0.43, "unenhanced_sommerfeld_coefficient_mJ_per_K2_per_mol_of_atoms": 1.0, "density_g_per_cm3": 5.7, "volume_Å3_per_atom": 25.41, "magnetic_order": "none", "dimensions_of_bonding": 3, "is_polar": false, "nearest_neighbours_Å": {"Y–Al": 3.15, "Y–In": 3.24}, "neighbours": {"Y1": "8 In at 3.24 Å and 4 Y at 3.69 Å", "Y2": "4 Al at 3.15 Å, 4 In at 3.24 Å and 5 Y (1 at 3.54 and 4 at 3.69 Å)", "In": "8 Y at 3.24 Å, 1 Al at 3.68 Å and 4 In at 3.69 Å", "Al": "8 Y at 3.15 Å [cube]"}, "shortest_distances_of_other_pairs_Å": {"Al–Al": 3.69}, "lowest_mixture_of_other_formulas": [{"formula": "Y3In2", "space_group": "I4/mcm", "share_of_atoms": 0.417, "formation_energy_eV_per_atom": -0.592, "structure_is_by_analogy": true}, {"formula": "YIn", "space_group": "Cmcm", "share_of_atoms": 0.333, "formation_energy_eV_per_atom": -0.621, "structure_is_by_analogy": true}, {"formula": "YAl2", "space_group": "Fd-3m", "share_of_atoms": 0.25, "formation_energy_eV_per_atom": -0.581, "structure_is_from": "the Materials Project"}], "energy_above_that_mixture_meV_per_atom": 56}, "notes_on_the_results": {"notes": ["Started from a learned potential's guess instead, DFT relaxes the crystal into another form, which isn't clearly lower.", "The YIn in the mixture lies 17 meV per atom below a measured form, which is in space group Pm-3m (COD 1539397).", "The relaxed crystal is itself among the listed phases, one from Alexandria.", "No lower state came from starting with parallel or opposed spins."]}, "run_times": {"relaxation_and_ground_state": ["The learned potential PET-MAD, first guess at the structure, which DFT may not use (6 atoms): 12 s on 4 vCPUs (AMD EPYC).", "r²SCAN single point, 25 runs: from 6 s (6 atoms, 196 k-points, light settings) to 34 s (12 atoms, 128 k-points, spin-polarised, light settings) on 4 vCPUs (AMD EPYC), summing to 6.4 min.", "r²SCAN single point, 2 runs (spin-polarised): 10 s (12 atoms, 288 k-points) and 18 s (24 atoms, 49 k-points, light settings) on 16 vCPUs (AMD EPYC).", "r²SCAN relaxation, 2 runs (spin-polarised): 17 s (6 atoms, 256 k-points, 7 steps) and 25 s (12 atoms, 288 k-points, 5 steps) on 16 vCPUs (AMD EPYC).", "r²SCAN relaxation, 2 runs (6 atoms): 8 s (128 k-points, 3 steps) and 14 s (256 k-points, 6 steps) on 4 vCPUs (AMD EPYC).", "r²SCAN single point with band energies (6 atoms, 288 k-points, bands at 149 k-points): 10 s on 4 vCPUs (AMD EPYC).", "Together these used 47 vCPU-minutes."]}}